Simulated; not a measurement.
{"formula": "ZrIr", "space_group": "Cmcm", "property": "relaxed structure and formation energy", "method": {"name": "r²SCAN", "program": "dft", "known_error": "On alloys and other crystals with few anions or none in our tests, it missed measured formation enthalpies by 0.05 eV per atom and volumes by 1.5% on average. Its competing phases and elements may have used any of our builds. Put on one zero, their energies agreed within 0.13 meV per atom in nine of ten, but about one magnetic run in fifty ended in another state."}, "notes": ["A learned potential took the relaxation's first steps, and DFT finished it. No distortion of lower symmetry was looked for, except any that an order of spins or orbitals brings, so the crystal may be unstable against one.", "The values with spin–orbit coupling rest on a further run, with no atom moved. All the others leave it out.", "The hull is built from a list of measured and predicted phases of these elements, in the same method. Most of those were relaxed by a learned potential and then loosely by DFT, which in a few left the potential's cell as it was.", "In our tests the cohesive energies of 22 transition metals missed by 0.4 eV per atom on average, and a compound carries its elements' errors in proportion.", "The states at the Fermi level are averaged over about 0.1 eV.", "A crystal with this formula and space group has been made, but this one began from another, predicted structure, and needn't have the same arrangement of atoms.", "The formation energy is relative to ω-Zr (lower in r²SCAN than its usual form) and fcc Ir."], "structure": {"cell": {"a": 3.178, "b": 10.214, "c": 4.484}, "sites": [["Zr", "4c", 0, 0.1424, 0.25], ["Ir", "4c", 0, 0.4076, 0.25]], "relaxed_in": "r²SCAN", "before_relaxation": {"source": "a guess, made by putting other elements into another crystal's structure, and relaxing or resizing it with learned potentials", "space_group": "Cmcm", "cell": {"a": 3.165, "b": 10.225, "c": 4.504}, "sites": [["Zr", "4c", 0, 0.1404, 0.25], ["Ir", "4c", 0, 0.408, 0.25]]}}, "values": {"formation_energy_eV_per_atom": -0.94, "energy_above_hull_meV_per_atom": 32, "cohesive_energy_eV_per_atom": 7.35, "band_gap_eV": 0.0, "states_at_fermi_level_per_eV_per_atom": 0.64, "unenhanced_sommerfeld_coefficient_mJ_per_K2_per_mol_of_atoms": 1.51, "density_g_per_cm3": 12.93, "volume_Å3_per_atom": 18.19, "magnetic_order": "none", "formation_energy_with_spin_orbit_eV_per_atom": -0.932, "band_gap_with_spin_orbit_eV": 0.0, "states_at_fermi_level_with_spin_orbit_per_eV_per_atom": 0.57, "dimensions_of_bonding": 3, "is_polar": false, "nearest_neighbours_Å": {"Zr–Ir": 2.71}, "neighbours": {"Zr": "7 Ir (1 at 2.71, 4 at 2.80 and 2 at 2.88 Å) and 6 Zr (2 at 3.18 and 4 at 3.52 Å)", "Ir": "7 Zr (1 at 2.71, 4 at 2.80 and 2 at 2.88 Å) and 4 Ir (2 at 2.93 and 2 at 3.18 Å)"}, "lowest_mixture_of_other_formulas": [{"formula": "Zr3Ir2", "space_group": "I4/mcm", "share_of_atoms": 0.625, "formation_energy_eV_per_atom": -0.84, "structure_is_by_analogy": true}, {"formula": "ZrIr2", "space_group": "I4_1/amd", "share_of_atoms": 0.375, "formation_energy_eV_per_atom": -0.863, "structure_is_from": "Alexandria"}], "energy_above_that_mixture_meV_per_atom": -92}, "measured": ["Measured on ZrIr (Pm-3m): volume 18.26 Å³/atom (diffraction)."], "notes_on_the_results": {"notes": ["The crystal lies 32 meV per atom above another structure of this formula, one from the Materials Project in space group Cmcm too but with its atoms arranged differently. That structure has a formation energy of −0.972 eV per atom and 18.3 Å³ per atom, and is listed with 8 atoms in its primitive cell. On its own mesh of k-points, that structure's gap is zero in r²SCAN.", "The relaxed crystal is itself among the listed phases.", "No lower state came from starting with parallel or opposed spins."]}, "run_times": {"relaxation_and_ground_state": ["The learned potential PET-MAD, first guess at the structure, which DFT may not use (4 atoms): 6 s on 4 vCPUs (AMD EPYC).", "r²SCAN single point, 10 runs: from 9 s (4 atoms, 144 k-points, spin-polarised) to 36 s (8 atoms, 240 k-points, spin-polarised, light settings) on 4 vCPUs (Intel Xeon), summing to 3.4 min.", "r²SCAN relaxation (4 atoms, 540 k-points, 6 steps): 22 s on 4 vCPUs (Intel Xeon).", "r²SCAN relaxation (4 atoms, 3,000 k-points, 6 steps): 19 s on 16 vCPUs (Intel Xeon).", "r²SCAN single point with band energies (4 atoms, 576 k-points, bands at 490 k-points): 13 s on 4 vCPUs (Intel Xeon).", "r²SCAN single point with density of states (4 atoms, 1,944 k-points): 27 s on 4 vCPUs (Intel Xeon).", "r²SCAN+SOC single point with density of states (4 atoms, 1,944 k-points): 22 s on 16 vCPUs (Intel Xeon).", "Together these used 29 vCPU-minutes."]}}